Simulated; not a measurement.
{"material": "amorphous SiO₂/largely crystalline HfO₂ with an oxide layer of 50% Ga and 50% Gd", "family": "dipole layers between amorphous silica and largely crystalline hafnia", "design": {"dopant": "Ga", "codopant": "Gd", "share": 50}, "added_cations_1e14_per_cm2": {"Ga": 3.63, "Gd": 3.63}, "method": "Learned potentials made this structure. NEP89 quenched the two films, and PET-MAD relaxed them, and then, with every mass set to 25 u, melted the middle of the stack at 5000 K, held it at 3200 K for 4.5 ps, cooled it to 1400 K in 9 ps and then to 100 K, and relaxed it. r²SCAN in VASP at 420 eV (PAW, Γ point, dipole correction) then relaxed it for up to 12 steps, towards 0.12 eV/Å. Atoms tagged 0 stayed where the potentials put them, and those tagged 2 moved as one body. A threshold shift is the vacuum step of a blank, which is the same stack with a layer of HfO₂, less this stack's. The learned potential is poor for open 4f shells, so it melted Y in place of Gd, and only the DFT relaxation tells the two apart. There Gd is trivalent, with its 4f electrons held in the core, so their levels are left out of the gap. Our DFT code has no PAW file of Eu, Gd or Yb with 4f in the core, so VASP calculated these cells. The undoped ones are our DFT code's.", "check_against_measurements": "This method missed its check: for six elements, differences between mean shifts were 0.32 V off, where 0.25 was allowed and predicting no change gives 0.44. That supports a large change's direction, and not its size. The other quantities are unchecked. No measured shift was compared for Ga. Measured with Gd alone, in other stacks: about −0.35 V from a cap of unknown dose, though +0.11 V without the gate's silicon overlayer (Caraveo-Frescas et al., Applied Physics Letters, 2012).", "limits": "There is no silicon channel, gate metal or fixed charge, and the layer was put at the interface by hand. The potentials have no explicit long-range electrostatics. PET-MAD's energies favour large dipoles more than r²SCAN's do, so it probably exaggerates differences between layers. The slab's free faces can set its gap. The melt's height is fixed by an assumed volume for each oxide, which the added thickness mostly repeats.", "note": "This is one small glass. Its step scatters from glass to glass by 0.6 to 1.2 V, depending on the layer, so only the mean of many is a prediction. A state's shares are of its weight inside VASP's PAW spheres, and another division would give other shares.", "zero_of_the_shifts": "The blank only adds HfO₂ to HfO₂, which should shift nothing, yet its vacuum step lies 0.26 ± 0.05 V from that of the stack with no layer, for an unknown cause. So the zero of these shifts is unsure by about that much, and those from the blank were mostly more negative than the measured ones. This layer's mean shift is negative from the blank and positive from the stack with no layer, so the calculation doesn't show which way it moves a threshold.", "threshold_shift_of_all_cells_V": {"mean": -0.247, "standard_error": 0.072, "cells": 127, "mean_from_the_stack_with_no_layer": 0.017}, "r2SCAN": {"vacuum_step_hafnia_less_silica_eV": -0.58, "slab_gap_eV": 4.213, "highest_filled_state_shares": {"Si": 0.0, "O": 0.95, "Hf": 0.05, "Gd": 0.0, "Ga": 0.0}, "lowest_empty_state_shares": {"Si": 0.04, "O": 0.35, "Hf": 0.25, "Gd": 0.12, "Ga": 0.25}, "threshold_shift_V": -0.272, "largest_force_left_eV_per_angstrom": 0.329, "dopants": {"Ga": {"effective_coordination_number": 4.37, "oxygen_bond_angstrom": 1.898, "share_of_its_oxygens_on_Si": 0.18, "share_of_its_oxygens_on_Hf": 0.82}, "Gd": {"effective_coordination_number": 5.57, "oxygen_bond_angstrom": 2.29, "share_of_its_oxygens_on_Si": 0.39, "share_of_its_oxygens_on_Hf": 0.74}}, "Si_O_Si_bridges": 43, "oxygens_on_one_Si": 10, "O_O_bonds": 0}, "structure_from_the_learned_potentials": {"cell_angstrom": [10.5, 10.5, 29.0], "elements": "Si O Si O O O O O O Si O O O O Si Si O Si O Si O O O O Si O Si Si O O Si O O Si Si Si O O O Si O Si O O O Si Si Si Si O O O O O O O O O O O Si Si O O Si O O Si O O O O O O O Hf Hf O O Hf O O O Hf O O Hf O Hf O O Hf O Hf O O Hf Hf O O Hf O O Hf O O O O Hf Hf Hf O O O O O Hf O Hf O O O O O O O O Hf Hf O O O Hf Hf Hf O O O O O O Hf Hf O O O O Gd O O O O O O O Ga O Ga Gd O Ga Gd Ga Gd", "tags": "00010100001101010001111001111001111101100101001000011001000111011110001111212111112121212121211111221211212122221112212222211211122122121222122211111111111111111111", "positions_angstrom": [[9.522, 5.212, 6.53], [1.116, 10.161, 7.74], [8.882, 2.516, 6.523], [3.05, 0.367, 12.842], [2.77, 6.05, 5.697], [0.86, 1.378, 12.153], [8.828, 3.955, 5.746], [6.67, 3.954, 9.096], [2.35, 8.626, 5.815], [1.227, 9.735, 6.15], [9.641, 7.784, 12.423], [8.167, 3.035, 12.349], [7.623, 1.512, 6.256], [4.656, 8.059, 10.366], [9.323, 7.994, 6.469], [3.356, 4.481, 9.298], [2.025, 3.406, 5.435], [4.542, 7.228, 8.98], [2.175, 1.933, 7.485], [1.91, 0.295, 11.673], [8.427, 1.267, 10.517], [0.123, 1.323, 9.134], [2.583, 4.251, 13.012], [5.944, 7.46, 8.161], [6.15, 8.318, 6.781], [4.486, 8.64, 12.897], [8.26, 7.155, 11.777], [9.747, 8.013, 9.523], [2.377, 0.439, 10.058], [8.635, 5.38, 7.897], [1.447, 2.0, 6.028], [4.822, 6.1, 12.336], [6.084, 2.156, 11.015], [5.164, 0.32, 16.28], [9.013, 4.273, 11.826], [1.577, 4.872, 11.894], [1.71, 0.561, 5.307], [4.179, 3.117, 9.574], [2.815, 2.764, 16.149], [3.375, 7.465, 6.265], [9.518, 6.581, 5.687], [7.474, 1.681, 11.743], [7.717, 8.217, 6.362], [4.362, 5.719, 9.514], [3.365, 7.484, 7.891], [2.111, 4.739, 6.411], [0.682, 7.747, 11.82], [8.258, 4.146, 8.872], [6.875, 0.624, 7.422], [3.033, 4.495, 7.706], [9.944, 7.774, 7.975], [0.822, 5.329, 15.353], [0.073, 4.347, 12.25], [5.924, 9.937, 6.874], [8.842, 2.826, 8.121], [9.683, 9.545, 9.998], [4.935, 7.755, 5.81], [0.576, 4.932, 6.909], [10.242, 9.147, 5.781], [0.595, 7.467, 10.235], [9.239, 0.484, 9.392], [5.734, 2.674, 9.529], [5.98, 1.523, 8.414], [8.479, 7.204, 10.174], [5.122, 7.595, 11.858], [9.042, 4.376, 10.236], [6.804, 7.873, 12.047], [1.67, 0.915, 8.638], [10.326, 1.927, 6.151], [8.086, 10.448, 8.267], [2.101, 4.59, 10.365], [1.491, 9.13, 12.182], [0.291, 2.681, 15.283], [6.504, 9.863, 16.22], [1.635, 4.87, 23.688], [1.727, 6.637, 16.413], [8.64, 6.314, 22.158], [8.602, 6.052, 16.106], [4.808, 3.334, 18.619], [8.976, 0.071, 18.483], [8.236, 3.559, 14.921], [2.166, 3.062, 18.892], [6.884, 2.479, 21.682], [2.746, 9.166, 14.204], [1.629, 2.426, 23.625], [10.454, 9.24, 19.006], [3.384, 3.722, 23.264], [1.783, 6.792, 20.011], [6.885, 3.729, 23.269], [4.353, 10.003, 15.108], [5.138, 10.12, 23.685], [0.869, 9.632, 16.835], [10.382, 7.722, 21.667], [2.912, 8.716, 19.654], [4.806, 8.776, 19.362], [8.449, 1.179, 20.048], [0.992, 2.73, 17.204], [6.468, 7.725, 19.581], [6.888, 10.449, 21.871], [8.641, 10.126, 23.683], [6.911, 2.467, 19.497], [3.388, 5.193, 21.873], [9.904, 3.947, 17.448], [4.427, 3.894, 16.579], [10.385, 10.448, 21.861], [7.583, 9.152, 18.601], [3.383, 2.472, 21.677], [5.619, 1.812, 15.728], [5.138, 1.063, 22.163], [10.388, 8.975, 23.251], [1.636, 1.06, 22.15], [10.377, 2.476, 21.671], [1.783, 0.154, 15.316], [5.122, 6.214, 20.069], [8.74, 6.671, 19.908], [8.636, 2.434, 23.634], [5.138, 6.311, 22.161], [4.233, 0.542, 17.558], [3.39, 8.974, 23.255], [6.898, 7.727, 21.676], [3.392, 7.72, 21.672], [3.39, 10.445, 21.864], [5.132, 4.872, 23.693], [6.996, 7.672, 14.797], [7.664, 1.65, 17.695], [1.638, 7.678, 23.62], [5.288, 1.237, 20.093], [8.672, 5.483, 18.134], [7.748, 8.189, 16.575], [8.648, 7.683, 23.633], [6.887, 5.199, 21.879], [4.794, 4.761, 14.795], [8.636, 1.067, 22.156], [1.637, 6.306, 22.154], [3.606, 1.579, 19.113], [5.131, 2.429, 23.638], [0.053, 6.592, 17.88], [5.143, 7.679, 23.631], [8.638, 4.877, 23.689], [10.387, 5.193, 21.869], [2.272, 8.404, 17.737], [6.893, 8.976, 23.261], [10.384, 3.723, 23.26], [1.639, 10.12, 23.675], [1.584, 6.481, 12.302], [9.334, 9.424, 16.579], [6.456, 4.237, 16.675], [3.382, 4.97, 19.465], [0.237, 0.975, 17.652], [7.225, 0.577, 12.842], [7.738, 4.173, 19.293], [3.117, 7.094, 14.748], [1.095, 8.285, 15.346], [3.26, 5.433, 17.305], [6.968, 6.793, 17.864], [7.264, 2.627, 16.192], [2.327, 0.132, 19.683], [9.82, 4.32, 15.525], [6.244, 9.519, 13.887], [8.19, 5.621, 12.414], [10.462, 7.475, 19.575], [6.941, 5.416, 14.766], [3.65, 5.676, 13.71], [1.91, 2.086, 14.045]]}, "structure_after_r2SCAN": {"cell_angstrom": [10.5, 10.5, 29.0], "elements": "Si O Si O O O O O O Si O O O O Si Si O Si O Si O O O O Si O Si Si O O Si O O Si Si Si O O O Si O Si O O O Si Si Si Si O O O O O O O O O O O Si Si O O Si O O Si O O O O O O O Hf Hf O O Hf O O O Hf O O Hf O Hf O O Hf O Hf O O Hf Hf O O Hf O O Hf O O O O Hf Hf Hf O O O O O Hf O Hf O O O O O O O O Hf Hf O O O Hf Hf Hf O O O O O O Hf Hf O O O O Gd O O O O O O O Ga O Ga Gd O Ga Gd Ga Gd", "tags": "00010100001101010001111001111001111101100101001000011001000111011110001111212111112121212121211111221211212122221112212222211211122122121222122211111111111111111111", "positions_angstrom": [[9.522, 5.212, 6.53], [1.116, 10.161, 7.74], [8.882, 2.516, 6.523], [3.357, 0.396, 12.73], [2.77, 6.05, 5.697], [1.163, 1.506, 12.176], [8.828, 3.955, 5.746], [6.67, 3.954, 9.096], [2.35, 8.626, 5.815], [1.227, 9.735, 6.15], [9.819, 7.907, 12.381], [8.288, 3.133, 12.334], [7.623, 1.512, 6.256], [4.719, 8.114, 10.326], [9.323, 7.994, 6.469], [3.391, 4.489, 9.288], [2.025, 3.406, 5.435], [4.542, 7.228, 8.98], [2.175, 1.933, 7.485], [2.123, 0.359, 11.66], [8.442, 1.345, 10.464], [0.136, 1.333, 9.132], [2.854, 4.395, 12.956], [5.944, 7.46, 8.161], [6.15, 8.318, 6.781], [4.796, 8.746, 12.839], [8.466, 7.208, 11.759], [9.874, 8.061, 9.519], [2.453, 0.469, 10.008], [8.635, 5.38, 7.897], [1.447, 2.0, 6.028], [5.033, 6.17, 12.197], [6.137, 2.221, 11.04], [5.698, 0.525, 16.177], [9.191, 4.328, 11.808], [1.757, 4.986, 11.909], [1.71, 0.561, 5.307], [4.192, 3.115, 9.575], [3.395, 2.933, 16.048], [3.375, 7.465, 6.265], [9.518, 6.581, 5.687], [7.565, 1.804, 11.73], [7.717, 8.217, 6.362], [4.405, 5.719, 9.492], [3.365, 7.484, 7.891], [2.111, 4.739, 6.411], [0.871, 7.875, 11.798], [8.258, 4.146, 8.872], [6.875, 0.624, 7.422], [3.033, 4.495, 7.706], [9.944, 7.774, 7.975], [1.565, 5.4, 15.374], [0.25, 4.433, 12.231], [5.924, 9.937, 6.874], [8.842, 2.826, 8.121], [9.68, 9.58, 9.998], [4.935, 7.755, 5.81], [0.576, 4.932, 6.909], [10.242, 9.147, 5.781], [0.782, 7.633, 10.197], [9.241, 0.51, 9.377], [5.745, 2.674, 9.538], [5.98, 1.523, 8.414], [8.68, 7.159, 10.165], [5.322, 7.673, 11.778], [9.108, 4.371, 10.211], [7.012, 7.93, 11.967], [1.67, 0.915, 8.638], [10.326, 1.927, 6.151], [8.086, 10.448, 8.267], [2.16, 4.661, 10.355], [1.676, 9.243, 12.161], [0.816, 2.794, 15.295], [7.045, 10.07, 16.126], [2.406, 5.154, 23.608], [2.41, 6.779, 16.397], [9.411, 6.599, 22.077], [9.335, 6.069, 16.027], [5.508, 3.468, 18.542], [9.666, 0.337, 18.418], [8.857, 3.719, 14.829], [2.889, 3.163, 18.826], [7.654, 2.763, 21.602], [3.209, 9.314, 14.179], [2.399, 2.711, 23.545], [11.112, 9.447, 18.889], [4.154, 4.006, 23.184], [2.532, 7.018, 19.947], [7.656, 4.013, 23.188], [4.865, 10.202, 15.013], [5.909, 10.405, 23.604], [1.503, 9.778, 16.845], [11.152, 8.006, 21.586], [3.708, 8.855, 19.542], [5.595, 8.97, 19.254], [9.19, 1.446, 19.972], [1.648, 2.92, 17.167], [7.254, 7.931, 19.506], [7.659, 10.733, 21.791], [9.412, 10.411, 23.602], [7.634, 2.694, 19.418], [4.159, 5.477, 21.792], [10.619, 4.137, 17.462], [5.04, 3.986, 16.49], [11.155, 10.732, 21.78], [8.253, 9.429, 18.518], [4.154, 2.756, 21.596], [6.164, 2.036, 15.716], [5.909, 1.348, 22.082], [11.159, 9.26, 23.17], [2.406, 1.345, 22.069], [11.147, 2.76, 21.59], [2.349, 0.296, 15.305], [5.896, 6.445, 19.992], [9.463, 6.92, 19.849], [9.407, 2.718, 23.554], [5.909, 6.596, 22.081], [4.791, 0.693, 17.476], [4.16, 9.258, 23.174], [7.669, 8.011, 21.595], [4.162, 8.005, 21.592], [4.161, 10.729, 21.784], [5.903, 5.157, 23.612], [7.67, 7.829, 14.784], [8.356, 1.856, 17.613], [2.408, 7.963, 23.54], [6.036, 1.46, 20.023], [9.419, 5.708, 18.064], [8.35, 8.548, 16.528], [9.418, 7.967, 23.552], [7.658, 5.484, 21.798], [5.29, 4.882, 14.711], [9.406, 1.352, 22.076], [2.408, 6.591, 22.073], [4.318, 1.715, 19.076], [5.902, 2.714, 23.558], [0.771, 6.792, 17.833], [5.914, 7.964, 23.55], [9.408, 5.162, 23.609], [11.157, 5.478, 21.788], [2.987, 8.558, 17.663], [7.664, 9.261, 23.18], [11.154, 4.007, 23.18], [2.41, 10.405, 23.595], [1.736, 6.593, 12.287], [9.969, 9.682, 16.497], [7.033, 4.399, 16.584], [4.16, 5.093, 19.435], [0.92, 1.161, 17.618], [7.432, 0.721, 12.856], [8.39, 4.423, 19.162], [3.668, 7.232, 14.707], [1.666, 8.422, 15.366], [3.92, 5.556, 17.266], [7.756, 7.049, 17.756], [7.889, 2.803, 16.104], [3.072, 0.233, 19.619], [10.448, 4.511, 15.489], [6.666, 9.515, 13.811], [8.422, 5.696, 12.414], [11.21, 7.706, 19.523], [7.513, 5.582, 14.76], [4.039, 5.734, 13.686], [2.406, 2.206, 14.006]]}, "run_times": ["melt and quench of 2 cells with the learned potential PET-MAD, 64 runs (164 atoms): 2,057 to 6,006 s each on 4 vCPUs (AMD EPYC, Intel Xeon).", "r²SCAN relaxation in VASP, 128 runs (164 atoms): 803 to 10,857 s each on 16 vCPUs (AMD EPYC, Intel Xeon).", "HSE06 single point in VASP, 4 runs (164 atoms): 1,574 to 2,315 s each on 16 vCPUs (AMD EPYC, Intel Xeon)."]}